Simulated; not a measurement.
{"formula": "CaV2O4", "space_group": "C222_1", "property": "band gap", "method": {"name": "HSE06, without phonons or spin–orbit coupling", "program": "dft", "known_error": "In our tests on seven magnetic oxides of Ti or V, HSE06's gap was 0.9 to 2.2 eV wider than the measured one."}, "notes": ["Whether the gap is direct is judged in the zone of the magnetic cell, which is twice as large as the crystal's primitive cell and folds its bands.", "Excitations within a partly filled d shell can absorb light far below this gap.", "The remaining notes are on the crystal's structure and ground state.", "r²SCAN+U can choose the wrong magnetic order, or give one to a crystal that really has none.", "With a U, an order of the d orbitals can distort a crystal far more than it really does."], "caution": "The crystal's structure or ground state is in some doubt; see the notes after the results.", "values": {"band_gap_eV": 2.9, "gap_type": "indirect, but nearly direct", "least_direct_gap_eV": 2.92, "sizes_of_the_largest_moments_within_atomic_spheres_μB": {"V": 1.47}}, "measured": ["Measured on CaV2O4 (calcium ferrite type, Pnma): optical gap 0.07 eV (polycrystal, optical conductivity).", "Measured on CaV2O4 (calcium ferrite type, Pnma): optical gap 0.07 eV (polycrystal, onset of interband conductivity, optical conductivity).", "Measured on CaV2O4 (Pnma): optical gap 0.07 eV (onset of optical conductivity, optical conductivity from reflectivity).", "Measured on CaV2O4 (antiferromagnetic low-temperature phase, P21/c): ordered moment 1.06 μB (for V, neutron powder diffraction)."], "structure": {"cell": {"a": 3.031, "b": 9.789, "c": 9.98}, "sites": [["Ca", "4b", 0, 0.1142, 0.25], ["V", "8c", 0.0014, 0.3678, 0.0687], ["O", "4a", 0.9737, 0, 0], ["O", "4b", 0, 0.4363, 0.25], ["O", "8c", 0.0108, 0.2686, 0.8929]], "relaxed_in": "r²SCAN+U (U = 1 eV on V)", "starting_structure": "a calculated one from the Open Quantum Materials Database"}, "ground_state": {"method": "r²SCAN+U", "program": "dft", "energy_above_hull_meV_per_atom": 9, "band_gap_eV": 1.4, "magnetic_order": "antiferromagnetic"}, "notes_on_the_results": {"notes": ["The remaining notes are on the crystal's structure and ground state.", "The crystal's relaxation began in space group Cmcm with 14 atoms in the primitive cell, and didn't keep that symmetry.", "The crystal lies 9 meV per atom above another structure of this formula, one from the Materials Project in space group P2_1/c."]}, "run_times": {"this_property": ["HSE06 single point with band energies (28 atoms, 24 k-points, bands at 5 k-points, spin-polarised): 2.4 min on 16 vCPUs (AMD EPYC)."]}}